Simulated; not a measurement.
{"formula": "Cu2HgSiTe3Se", "space_group": "Cm", "property": "phonon spectrum", "method": {"name": "harmonic phonons by finite displacements in r²SCAN+rVV10", "program": "The DFT code for the forces and phonopy 4.13 for the dynamical matrices, with our own scripts for the force constants, their interpolation and the sums", "known_error": "In our tests of r²SCAN on insulators without moments, the highest optical frequency at Γ, without any longitudinal shift, was typically 1.3% from the measured one (91 crystals) and the entropy at 298 K 1.2% (62), with nine in ten within about 6 and 4%, but one soft polar mode was 30% too low. Those tests had phonopy's usual interpolation, and not this one, which hasn't been tested against measurement. It's least sure for the softest sound waves, which it can make too stiff or too soft, and so for the displacements, above all in layers, chains or molecules."}, "notes": ["The force constants are from frozen waves at 6 distinct wavevectors, on a superlattice that is at least 12 Å across.", "The band gap in r²SCAN+rVV10 is too small for Born charges, so the LO–TO splitting is left out near Γ, and the top of each band of modes may be too low. So may the highest frequency, and any gap between the bands may be too wide or not be real.", "The sums over the modes are given whether or not the crystal survives to each temperature, and leave out anharmonicity and thermal expansion.", "An instability between the calculated wavevectors could be missed, as could a weak one to a uniform strain.", "The Debye temperature is that of a Debye spectrum with the same mean frequency, and can lie far from the usual one, which rests on the sound waves.", "Wavevectors q are in the reciprocal axes of the conventional cell. After ≡ comes the shortest equivalent one.", "The values leave out spin–orbit coupling.", "The remaining notes are on the crystal's structure and ground state.", "r²SCAN+rVV10 puts Cu's and Ag's filled d levels too high, so such a compound's gap is typically 0.6 to 1.1 eV too narrow, and can close.", "With spin–orbit coupling a gap in r²SCAN+rVV10 is usually too narrow, so it needn't be nearer the real one than the gap without."], "caution": "Some of these results are doubtful; see the notes after them.", "structure": {"cell": {"a": 8.51, "b": 8.543, "c": 7.121, "beta": 126.05}, "sites": [["Cu", "4b", 0, 0.2365, 0], ["Hg", "2a", 0.5011, 0, 0.4891], ["Si", "2a", 0.0069, 0, 0.4757], ["Te", "2a", 0.6368, 0, 0.2091], ["Te", "4b", 0.1328, 0.2275, 0.7585], ["Se", "2a", 0.0989, 0, 0.2275]], "relaxed_in": "r²SCAN+rVV10", "starting_structure": "a calculated one from the Open Quantum Materials Database"}, "values": {"has_imaginary_modes": false, "highest_frequency_cm-1": 386, "optical_frequencies_at_gamma_cm-1": [30, 37, 52, 65, 85, 85, 116, 124, 138, 142, 145, 151, 163, 163, 169, 172, 180, 193, 327, 336, 376], "frequencies_at_zone_boundary_cm-1": {"q = (0, 0, 1/2)": [26, 32, 38, 45, 48, 54, 74, 77, 98, 105, 119, 128, 143, 149, 158, 163, 163, 165, 175, 180, 192, 337, 344, 382], "q = (1, 0, 1/2)": [30, 33, 33, 37, 46, 54, 68, 73, 106, 119, 123, 131, 136, 143, 157, 160, 164, 169, 177, 180, 193, 338, 343, 383], "q = (1, 0, 0) ≡ (0, 1, 0)": [30, 32, 34, 36, 46, 55, 72, 75, 112, 113, 118, 136, 137, 141, 157, 163, 164, 168, 177, 179, 192, 329, 350, 386], "q = (1/2, 1/2, 1/2)": [32, 35, 42, 53, 58, 63, 76, 80, 101, 107, 117, 123, 140, 143, 152, 158, 164, 172, 176, 182, 195, 334, 339, 374], "q = (1/2, 1/2, 0)": [32, 35, 42, 52, 59, 65, 77, 80, 96, 103, 119, 123, 142, 145, 151, 157, 165, 172, 178, 182, 194, 335, 343, 371]}, "dispersion_cm-1": {"(ζ, 0, 0)": {"ζ = 0": [0, 0, 0, 30, 37, 52, 65, 85, 85, 116, 124, 138, 142, 145, 151, 163, 163, 169, 172, 180, 193, 327, 336, 376], "ζ = 1/4*": [21, 21, 31, 37, 45, 56, 62, 82, 85, 115, 124, 137, 142, 145, 150, 161, 163, 172, 172, 181, 193, 330, 339, 374], "ζ = 1/2*": [31, 32, 35, 41, 56, 58, 76, 77, 90, 113, 122, 133, 141, 142, 149, 163, 164, 171, 176, 180, 193, 335, 343, 375], "ζ = 3/4*": [33, 33, 35, 41, 49, 60, 71, 73, 108, 116, 117, 134, 137, 142, 151, 164, 166, 170, 177, 178, 192, 332, 348, 382], "ζ = 1": [30, 32, 34, 36, 46, 55, 72, 75, 112, 113, 118, 136, 137, 141, 157, 163, 164, 168, 177, 179, 192, 329, 350, 386]}, "(0, ζ, 0)": {"ζ = 0": [0, 0, 0, 30, 37, 52, 65, 85, 85, 116, 124, 138, 142, 145, 151, 163, 163, 169, 172, 180, 193, 327, 336, 376], "ζ = 1/4*": [16, 19, 31, 33, 44, 55, 64, 84, 86, 114, 121, 138, 142, 145, 151, 160, 164, 169, 175, 180, 194, 328, 338, 375], "ζ = 1/2*": [28, 31, 34, 39, 61, 62, 71, 76, 85, 112, 119, 138, 139, 145, 152, 158, 164, 170, 177, 180, 194, 330, 342, 376], "ζ = 3/4*": [30, 34, 37, 39, 53, 58, 67, 80, 98, 113, 121, 133, 140, 143, 156, 158, 166, 170, 177, 179, 193, 330, 348, 383], "ζ = 1": [30, 32, 34, 36, 46, 55, 72, 75, 112, 113, 118, 136, 137, 141, 157, 163, 164, 168, 177, 179, 192, 329, 350, 386]}, "(0, 0, ζ)": {"ζ = 0": [0, 0, 0, 30, 37, 52, 65, 85, 85, 116, 124, 138, 142, 145, 151, 163, 163, 169, 172, 180, 193, 327, 336, 376], "ζ = 1/8*": [14, 14, 24, 32, 37, 52, 63, 84, 85, 116, 125, 136, 142, 146, 150, 163, 164, 169, 173, 180, 193, 328, 337, 377], "ζ = 1/4*": [22, 25, 35, 39, 40, 59, 61, 80, 83, 117, 126, 130, 143, 149, 150, 163, 164, 168, 174, 180, 193, 332, 340, 378], "ζ = 3/8*": [26, 30, 39, 42, 45, 55, 76, 76, 84, 118, 119, 128, 143, 149, 155, 163, 165, 165, 174, 180, 192, 336, 343, 381], "ζ = 1/2": [26, 32, 38, 45, 48, 54, 74, 77, 98, 105, 119, 128, 143, 149, 158, 163, 163, 165, 175, 180, 192, 337, 344, 382]}}, "density_of_states": {"bin_width_cm-1": 20, "percent_of_modes": [0, 12, 10, 10, 3, 8, 8, 13, 15, 7, 0, 0, 0, 0, 0, 0, 5, 3, 4, 1]}, "mean_frequency_cm-1": 142, "mean_frequency_by_element_cm-1": {"Cu": 124, "Hg": 60, "Si": 318, "Te": 119, "Se": 151}, "debye_temperature_of_the_mean_frequency_K": 272, "widest_gap_cm-1": 132, "branch_groups": [{"branches": 20, "range_cm-1": [0, 182], "kinetic_energy_percent": {"Te": 44, "Cu": 28, "Hg": 15, "Se": 11}}, {"branches": 1, "range_cm-1": [192, 195], "kinetic_energy_percent": {"Se": 56, "Cu": 39}}, {"branches": 2, "range_cm-1": [327, 350], "kinetic_energy_percent": {"Si": 88}}, {"branches": 1, "range_cm-1": [371, 386], "kinetic_energy_percent": {"Si": 85, "Se": 11}}], "zero_point_energy_meV_per_atom": 26.3, "vibrational_free_energy_meV_per_atom": {"50 K": 25, "100 K": 18, "200 K": -8, "298 K": -45, "600 K": -202, "1000 K": -471}, "vibrational_entropy_J_per_K_mol_atoms": {"50 K": 7.7, "100 K": 17.6, "200 K": 31.7, "298 K": 40.9, "600 K": 57.8, "1000 K": 70.5}, "isochoric_heat_capacity_J_per_K_mol_atoms": {"50 K": 10.7, "100 K": 17.8, "200 K": 22.3, "298 K": 23.7, "600 K": 24.6, "1000 K": 24.8}, "isochoric_specific_heat_at_298_K_J_per_g_K": 0.232, "mean_on_site_force_constant_N_per_m": {"Cu": 68, "Hg": 63, "Si": 180, "Te": 132, "Se": 128}, "rms_displacement_along_one_axis_at_298_K_Å": {"Cu": 0.134, "Hg": 0.154, "Si": 0.099, "Te": 0.107, "Se": 0.108}, "rms_displacement_along_one_axis_at_0_K_Å": {"Cu": 0.053, "Hg": 0.045, "Si": 0.05, "Te": 0.039, "Se": 0.044}, "rms_displacement_by_axis_at_298_K_Å": {"Cu": {"a": 0.131, "b": 0.132, "c": 0.137}, "Hg": {"a": 0.168, "b": 0.138, "c": 0.149}, "Si": {"a": 0.1, "b": 0.099, "c": 0.097}, "Te": {"a": 0.109, "b": 0.105, "c": 0.111}, "Se": {"a": 0.104, "b": 0.109, "c": 0.097}}}, "ground_state": {"method": "r²SCAN+rVV10", "program": "dft", "energy_above_hull_meV_per_atom": 23, "magnetic_order": "none"}, "notes_on_the_results": {"notes": ["For the interpolation, each force constant is shared among its pair's periodic images, with weights that fall as the seventh power of their distance, and the shares are then adjusted to meet Born and Huang's conditions of rotational invariance and zero stress. That leaves the modes at the superlattice's own wavevectors as they were calculated.", "With so small a gap the electrons are smeared by 0.15 eV, as a metal's are, which can put some of them across it.", "The zone's boundary is listed only where a wave doubles the cell. The softest mode there has 74% of its kinetic energy on Hg and 14% on Te, and moves the atoms mostly along a. Hg moves furthest.", "The dispersion's lines are in the reciprocal axes of the conventional cell, and run from Γ up to the wave that doubles the primitive cell. A point with * is interpolated, which is least sure for the lowest branches, and can make a real mode imaginary, or an imaginary one real. Without the LO–TO splitting, its longitudinal modes may be too low at ζ = 0, and any interpolated point is less sure."]}, "run_times": {"this_property": ["r²SCAN+rVV10 single point, 121 runs: from 23 s (8 atoms, 480 k-points) to 2.1 min (16 atoms, 240 k-points) on 16 vCPUs (AMD EPYC), summing to 2.4 h.", "phonopy, phonon spectrum and thermal properties from given force constants (8 atoms): 2 s on 4 vCPUs (AMD EPYC).", "phonopy, phonon spectrum and thermal properties from given force constants (8 atoms): 1 s on 1 vCPU (Intel Xeon).", "phonopy, phonon density of states from given force constants (8 atoms): 1 s on 1 vCPU (Intel Xeon).", "phonopy, phonon dispersion from given force constants (8 atoms): 1 s on 1 vCPU (Intel Xeon).", "Together these used 39 vCPU-hours."]}}